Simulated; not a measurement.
{"formula": "Ba4CuNb3O12", "space_group": "Im-3m", "property": "relaxed structure and formation energy", "method": {"name": "r²SCAN", "program": "dft", "known_error": "On oxides and halides in our tests, it missed measured formation enthalpies by 0.07 eV per atom and volumes by 1% on average. Its competing phases and elements may have used any of our builds. Put on one zero, their energies agreed within 0.13 meV per atom in nine of ten, but about one magnetic run in fifty ended in another state."}, "notes": ["A learned potential took the relaxation's first steps, and DFT finished it. No distortion of lower symmetry was looked for, except any that an order of spins or orbitals brings, so the crystal may be unstable against one.", "The hull is built from a list of measured and predicted phases of these elements, in the same method. Most of those were relaxed by a learned potential and then loosely by DFT, which in a few left the potential's cell as it was.", "In our tests the cohesive energies of 22 transition metals missed by 0.4 eV per atom on average, and a compound carries its elements' errors in proportion.", "A label such as O1 counts that element's sites, in the structure's order.", "The formation energy is relative to bcc Ba, fcc Cu, bcc Nb and O₂ molecules.", "Our list of phases has no other structure of this formula, so none was compared.", "r²SCAN binds monovalent Cu in oxides too weakly against divalent Cu and the metal, by about 0.1 eV for each Cu atom in our test against measurement. So it makes Cu₂O unstable against CuO and Cu, though the real one is stable.", "r²SCAN puts Cu's and Ag's filled d levels too high, so such a compound's gap is typically 0.8 to 1.5 eV too narrow, and can close."], "caution": "Some of these results are doubtful; see the notes after them.", "structure": {"cell": {"a": 8.24}, "sites": [["Ba", "8c", 0.25, 0.25, 0.25], ["Cu", "2a", 0, 0, 0], ["Nb", "6b", 0, 0.5, 0.5], ["O", "12d", 0.25, 0, 0.5], ["O", "12e", 0.2681, 0, 0]], "relaxed_in": "r²SCAN", "before_relaxation": {"source": "a calculated one from the Alexandria database", "space_group": "Im-3m", "cell": {"a": 8.347}, "sites": [["Ba", "8c", 0.25, 0.25, 0.25], ["Cu", "2a", 0, 0, 0], ["Nb", "6b", 0, 0.5, 0.5], ["O", "12d", 0.25, 0, 0.5], ["O", "12e", 0.2668, 0, 0]]}}, "values": {"formation_energy_eV_per_atom": -2.938, "energy_above_hull_meV_per_atom": 67, "cohesive_energy_eV_per_atom": 6.21, "band_gap_eV": 0.2, "density_g_per_cm3": 6.43, "volume_Å3_per_atom": 13.99, "magnetic_order": "none", "dimensions_of_bonding": 3, "is_polar": false, "nearest_neighbours_Å": {"Nb–O": 1.91, "Cu–O": 2.21, "Ba–O": 2.91}, "neighbours": {"Ba": "12 O (6 at 2.91 and 6 at 2.92 Å) [BaO₁₂ cuboctahedron]", "Cu": "6 O at 2.21 Å [CuO₆ octahedron]", "Nb": "6 O (2 at 1.91 and 4 at 2.06 Å) [NbO₆ octahedron]", "O1": "2 Nb at 2.06 Å (180° apart) and 4 Ba at 2.91 Å", "O2": "1 Nb at 1.91 Å, 1 Cu at 2.21 Å (Nb–O–Cu 180°) and 4 Ba at 2.92 Å"}, "shortest_distances_of_other_pairs_Å": {"Ba–Cu": 3.57, "Ba–Nb": 3.57}, "lowest_mixture_of_other_formulas": [{"formula": "Ba5Nb4O15", "space_group": "P-3m1", "share_of_atoms": 0.6, "formation_energy_eV_per_atom": -3.21, "structure_is_from": "the Materials Project"}, {"formula": "Ba3CuNb2O9", "space_group": "C2/m", "share_of_atoms": 0.375, "formation_energy_eV_per_atom": -2.877, "structure_is_from": "our own calculations"}, {"formula": "Cu", "share_of_atoms": 0.025}], "energy_above_that_mixture_meV_per_atom": 67}, "notes_on_the_results": {"notes": ["Through its 12 O, Ba shares faces with 6 Ba, 2 Cu and 6 Nb, and corners with 12 Ba. Through its 6 O, Cu shares faces with 8 Ba, and corners with 6 Nb. Through its 6 O, Nb shares faces with 8 Ba, and corners with 2 Cu and 4 Nb (Nb–O–Nb 180°).", "No lower state came from starting with parallel or opposed spins.", "Whether the band gap is direct is left open, since the calculated cell is nearly 4 copies of a smaller one, whose bands it folds together."]}, "run_times": {"relaxation_and_ground_state": ["The learned potential PET-MAD, first guess at the structure, which DFT may not use (20 atoms): 11 s on 4 vCPUs (AMD EPYC).", "r²SCAN single point, 6 runs: from 7 s (20 atoms, 4×4×4 k-mesh, light settings) to 28 s (40 atoms, 32 k-points, spin-polarised, light settings) on 4 vCPUs, summing to 90 s.", "r²SCAN single point (40 atoms, 32 k-points, spin-polarised, light settings): 25 s on 16 vCPUs (AMD EPYC).", "r²SCAN relaxation (20 atoms, 4×4×4 k-mesh, 4 steps): 17 s on 4 vCPUs (AMD EPYC).", "r²SCAN single point with band energies, 2 runs (20 atoms, 5×5×5 k-mesh): 13 s (bands at 7 k-points) and 19 s (bands at 29 k-points) on 4 vCPUs (AMD EPYC).", "Together these used 17 vCPU-minutes."]}}